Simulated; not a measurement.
{"material": "amorphous Ba₂P₂O₇ on 4H-SiC", "family": "amorphous insulators on GaN and silicon carbide", "design": {"channel": "4H-SiC", "host": "P", "guest": "Ba", "share": 0.5, "nitrogen": 0}, "what": "band alignment of amorphous Ba₂P₂O₇ on 4H-SiC(0001)", "method": "The line-up is the mean of 10 stacks in r²SCAN, and the insulator's edges are the median of 6 vibrating cells in dielectric-dependent PBE0. All were quenched with the learned potential PET-MAD. The channel's edges are HSE06's, with spin–orbit coupling. The code is our DFT code, but for the channel's lattice and spin–orbit shift and the permittivity, which are VASP's. The interfaces are abrupt, with no interlayer. A stack has a gap if r²SCAN gives it over 0.3 eV at its one k-point. The others are averaged in, and the barriers are unsound if they are the majority. The optical permittivity is from r²SCAN in VASP.", "check_against_measurements": {"summary": "Barriers for holes were compared with 18 photoemission values from three groups, mostly of simple oxides on GaN. A change of insulator within one group's values was 0.63 eV off, against 1.03 eV for predicting no change, but among the metal oxides alone it was hardly better than predicting no change. Barriers for electrons failed the same check (1.6 eV off, no better than no change), and oxynitrides, the interface's own dipole and the other properties are unchecked.", "properties": {"barrier for holes": {"bar": "missed, with an error in a change of 0.63 eV, where 0.5 was allowed and predicting no change gives 1.03", "least_change_taken_as_resolved": "0.65 eV"}}, "failed": {"barrier for electrons": "an error in a change of 1.63 eV, against a bar of 0.50 and 1.60 for predicting no change"}}, "known_limit": "Against 12 measured cases on GaN and SiC, ten of this method's conduction edges were within about 0.8 eV, as often high as low. MgO's was about 3 eV too low, and that of an oxide of Al and Ti 1.5 eV too high. So a change in the barrier for electrons between insulators was no better than predicting none.", "caveats": ["By our own rule, a cell is partly crystallised if its cations' strongest Bragg peak is over half a perfect crystal's. Glassy ones have 0.15 to 0.4 of it, and some lie between.", "The hybrid's gaps of these glasses can miss those of real films by about 2 eV either way. Silica's is 9.9 eV against a measured 8.9 (Afanas'ev and Stesmans, 2000), and MgO's barriers on GaN are 2.3 eV for holes and 0.1 for electrons, against a measured 1.2 and 2.8 (Supardan and colleagues, 2019)."], "percent_of_stacks_with_a_gap": 90.0, "channel_gap_ev": 3.137, "values": {"electron_barrier_ev": 2.564, "hole_barrier_ev": 2.115, "insulator_gap_ev": 7.817, "density_g_cm3": 3.912, "optical_permittivity": 2.555}, "standard_errors_of_sampling": {"electron_barrier_ev": 0.333, "hole_barrier_ev": 0.329, "insulator_gap_ev": 0.075, "density_g_cm3": 0.04, "optical_permittivity": 0.016}, "partly_crystallised_but_counted_with_the_rest": {"stacks": "0 of 10", "cells_of_the_glass": "0 of 6"}, "definitions": "The barrier for holes is the channel's valence edge less the insulator's, and that for electrons is the insulator's conduction edge less the channel's. By our own rule, the glass's valence edge passes over one filled level for every 20 anions, which in oxides usually puts it 0.2 to 0.7 eV under the highest, and with nitrogen can put it further. Its conduction edge passes over up to as many empty levels that are spread over fewer than ten atoms.", "run_times": ["r²SCAN and HSE06 on the channel's crystal in our DFT code (8 atoms): 8 s on 16 vCPUs (Intel Xeon).", "melt, quench and vibrations of the glass with PET-MAD, 6 runs (99 atoms): 2,011 to 3,198 s each on 4 vCPUs (AMD EPYC).", "r²SCAN relaxation of the glass in our DFT code, 6 runs (99 atoms): 375 to 637 s each on 16 vCPUs (AMD EPYC, Intel Xeon).", "levels of the glass in our DFT code, once with HSE06 and twice with dielectric-dependent PBE0, 6 runs (99 atoms): 224 to 666 s each on 16 vCPUs (AMD EPYC, Intel Xeon).", "melt and quench of the insulator on the channel with PET-MAD, 10 runs (279 atoms): 1,314 to 1,644 s each on 16 vCPUs (AMD EPYC).", "r²SCAN relaxation of the stack in our DFT code, 10 runs (375 atoms): 294 to 731 s each on 16 vCPUs (Intel Xeon)."]}